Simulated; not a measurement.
{"series": "Loss of AsH3 from MCl3(AsH3) as a neutral molecule, in the gas", "what_changes": "the central atom, M", "about": "These values are gathered from the members' own records, and the series may have further members that aren't given here. A pair of members is compared in the methods that have both. The methods disagree on it if two put it in opposite orders, each by more than any stated margin, and it's otherwise too close to tell if one is within that margin. Signs are counted likewise. A percentage is null where the mean size is within the margin. Agreement between methods doesn't show that they're right.", "quantities": [{"quantity": "the reaction's enthalpy at 298 K, in kJ/mol", "methods_and_checks": ["Single points, in Gaussian bases, on PBE0-D3(BJ) structures, with shared vibrational and spin–orbit terms. CCSD(T) is in a triple-zeta basis, with MP2's correction to quadruple zeta. A member may never have been made. The check that follows covers only the members that are marked as within it. On 25 measured binding enthalpies of neutral ligands (mostly CO on transition metals, and amines and ethers on group 13), ωB97M-V is off by a mean of 13 kJ/mol (12%), and misses the marks that were set beforehand."], "members": [{"member": "ScCl3(AsH3)", "ωB97M-V": 73.6, "PBE0-D3(BJ)": 78.5, "r²SCAN-D4": 74.2, "ωB97M(2)": 80.9, "CCSD(T)": 80.9}, {"member": "YCl3(AsH3)", "ωB97M-V": 68.4, "PBE0-D3(BJ)": 72.1, "r²SCAN-D4": 68.2, "ωB97M(2)": 73.2, "CCSD(T)": 72.5}, {"member": "LaCl3(AsH3)", "ωB97M-V": 53.7, "PBE0-D3(BJ)": 56.2, "r²SCAN-D4": 50.7, "ωB97M(2)": 58.4, "CCSD(T)": 57.1}, {"member": "BCl3(AsH3)", "note": "It's within the check.", "ωB97M-V": -7.2, "PBE0-D3(BJ)": 5.9, "r²SCAN-D4": -5.0, "ωB97M(2)": -4.6, "CCSD(T)": -6.5}, {"member": "AlCl3(AsH3)", "note": "It's within the check.", "ωB97M-V": 58.7, "PBE0-D3(BJ)": 68.6, "r²SCAN-D4": 61.5, "ωB97M(2)": 61.0, "CCSD(T)": 58.1}, {"member": "GaCl3(AsH3)", "note": "It's within the check.", "ωB97M-V": 48.9, "PBE0-D3(BJ)": 56.3, "r²SCAN-D4": 52.4, "ωB97M(2)": 52.5, "CCSD(T)": 49.6}, {"member": "InCl3(AsH3)", "note": "It's within the check.", "ωB97M-V": 54.1, "PBE0-D3(BJ)": 58.6, "r²SCAN-D4": 55.7, "ωB97M(2)": 58.1, "CCSD(T)": 54.3}], "agreement": {"margin": 4.0, "all methods": {"on_each_member's_sign": {"agree": 6, "disagree": 1}, "on_each_pair's_order": {"agree": 15, "disagree": 0, "too_close_to_tell": 6}}, "PBE0-D3(BJ) against ωB97M-V": {"on_each_member's_sign": {"agree": 6, "disagree": 1}, "on_each_pair's_order": {"agree": 17, "disagree": 0, "too_close_to_tell": 4}, "mean_difference": 6.57, "mean_absolute_difference_as_percent_of_the_mean_size": 12.6, "mean_absolute_difference_in_changes_between_members_as_percent_of_their_mean_size": 16.4}, "r²SCAN-D4 against ωB97M-V": {"on_each_member's_sign": {"agree": 7, "disagree": 0}, "on_each_pair's_order": {"agree": 18, "disagree": 0, "too_close_to_tell": 3}, "mean_difference": 1.07, "mean_absolute_difference_as_percent_of_the_mean_size": 3.8, "mean_absolute_difference_in_changes_between_members_as_percent_of_their_mean_size": 9.5}, "ωB97M(2) against ωB97M-V": {"on_each_member's_sign": {"agree": 7, "disagree": 0}, "on_each_pair's_order": {"agree": 18, "disagree": 0, "too_close_to_tell": 3}, "mean_difference": 4.19, "mean_absolute_difference_as_percent_of_the_mean_size": 8.0, "mean_absolute_difference_in_changes_between_members_as_percent_of_their_mean_size": 7.2}, "CCSD(T) against ωB97M-V": {"on_each_member's_sign": {"agree": 7, "disagree": 0}, "on_each_pair's_order": {"agree": 18, "disagree": 0, "too_close_to_tell": 3}, "mean_difference": 2.26, "mean_absolute_difference_as_percent_of_the_mean_size": 4.7, "mean_absolute_difference_in_changes_between_members_as_percent_of_their_mean_size": 11.9}}}, {"quantity": "the length of the bond that breaks, in Å", "methods_and_checks": ["Relaxed in PBE0-D3(BJ), in the DFT code. On 33 measured gas-phase bond lengths, PBE0-D3(BJ) is off by a mean of 0.009 Å (0.5%), and passes the marks that were set beforehand."], "members": [{"member": "ScCl3(AsH3)", "PBE0-D3(BJ)": 2.804}, {"member": "YCl3(AsH3)", "PBE0-D3(BJ)": 2.989}, {"member": "LaCl3(AsH3)", "PBE0-D3(BJ)": 3.171}, {"member": "BCl3(AsH3)", "PBE0-D3(BJ)": 2.153}, {"member": "AlCl3(AsH3)", "PBE0-D3(BJ)": 2.577}, {"member": "GaCl3(AsH3)", "PBE0-D3(BJ)": 2.589}, {"member": "InCl3(AsH3)", "PBE0-D3(BJ)": 2.798}]}]}